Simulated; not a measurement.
{"formula": "CsCaErBr6", "space_group": "P312", "property": "relaxed structure and formation energy", "method": {"name": "r²SCAN+rVV10", "program": "our DFT code"}, "notes": ["A learned potential took the relaxation's first steps, and DFT finished it. No distortion of lower symmetry was looked for, except any that an order of spins or orbitals brings, so the crystal may be unstable against one.", "The hull is built from a list of measured and predicted phases of these elements, in the same method. Most of those were relaxed by a learned potential and then loosely by DFT, which in a few left the potential's cell as it was.", "Our list of phases has no other structure of this formula, so none was compared.", "Er is calculated as trivalent, with its 4f electrons held in the core, so their moment and levels are left out. Its PAW file is pslibrary's, regenerated with an added f projector that was set by agreement with VASP.", "Holding 4f in the core leaves false steps in formation energy from one lanthanide to the next. The energy above the hull mostly cancels these steps. A frozen 4f shell overstates the lanthanides' contraction. In our r²SCAN tests against measured cells, insulators' volumes were typically 2% too large with Pr or Nd and 1 to 2% too small with Dy to Tm, against 0.5% too large with Y, La or Lu.", "The gap in r²SCAN+rVV10 is usually too narrow, but the 4f levels that are left out, above all Pr's and Tb's, can really lie inside a wide gap, and make the real one narrower still."], "structure": {"cell": {"a": 7.345, "c": 7.737}, "sites": [["Cs", "1a", 0, 0, 0], ["Ca", "1d", "1/3", "2/3", 0.5], ["Er", "1f", "2/3", "1/3", 0.5], ["Br", "6l", 0.3822, 0.0115, 0.7104]], "relaxed_in": "r²SCAN+rVV10", "before_relaxation": {"source": "a calculated one from the Alexandria database", "space_group": "P312", "cell": {"a": 7.463, "c": 8.063}, "sites": [["Cs", "1a", 0, 0, 0], ["Ca", "1d", "1/3", "2/3", 0.5], ["Er", "1f", "2/3", "1/3", 0.5], ["Br", "6l", 0.383, 0.0123, 0.7028]]}}, "values": {"formation_energy_eV_per_atom": -2.178, "energy_above_hull_meV_per_atom": 30, "band_gap_eV": 5.28, "gap_is_direct": false, "least_direct_gap_eV": 5.3, "density_g_per_cm3": 3.77, "volume_Å3_per_atom": 40.16, "magnetic_order_without_4f_moments": "none", "dimensions_of_bonding": 3, "is_polar": false, "nearest_neighbours_Å": {"Er–Br": 2.77, "Ca–Br": 2.88, "Cs–Br": 3.56}, "neighbours": {"Cs": "6 Br at 3.56 Å [CsBr₆ octahedron, angles 85 to 97°]", "Ca": "6 Br at 2.88 Å [CaBr₆ octahedron, angles 81 to 98°]", "Er": "6 Br at 2.77 Å [ErBr₆ octahedron, angles 85 to 98°]", "Br": "1 Er at 2.77 Å, 1 Ca at 2.88 Å and 1 Cs at 3.56 Å"}, "lowest_mixture_of_other_formulas": [{"formula": "Cs3Er2Br9", "space_group": "R-3c", "share_of_atoms": 0.518, "formation_energy_eV_per_atom": -2.173, "structure_is_from": "the Materials Project"}, {"formula": "CaBr2", "space_group": "R-3m", "share_of_atoms": 0.333, "formation_energy_eV_per_atom": -2.298, "structure_is_from": "Alexandria"}, {"formula": "ErBr3", "space_group": "C2/m", "share_of_atoms": 0.148, "formation_energy_eV_per_atom": -2.126, "structure_is_by_analogy": true}], "energy_above_that_mixture_meV_per_atom": 30}, "notes_on_the_results": {"notes": ["Through its 6 Br, Ca shares edges with 3 Er. Through its 6 Br, Er shares edges with 3 Ca. That count leaves out Cs.", "The formation energy is relative to bcc Cs, fcc Ca, hcp Er (taken without spin, though weak 5d moments would lower that metal by about 20 meV per atom in r²SCAN with 4f frozen) and solid Br₂.", "The CaBr₂ in the mixture lies 7 meV per atom below a measured form, which is in space group Pnnm (COD 4031227).", "The relaxed crystal is itself among the listed phases, one from Alexandria.", "No moments survive from a start with parallel spins.", "The band gap is indirect, from L to H. At their nearest, the two edges' k-points lie 0.29 Å⁻¹ apart. The least direct gap lies at M."], "on_the_method": {"known_error": "On compounds with a large volume per atom in our tests, it missed measured formation enthalpies by 0.06 eV per atom and volumes by 1.7% on average. Its competing phases and elements may have used any of our builds. Put on one zero, their energies agreed within 0.13 meV per atom in nine of ten, but about one magnetic run in fifty ended in another state."}}, "run_times": {"relaxation_and_ground_state": ["The learned potential PET-OMat, first guess at the structure, which DFT may not use (9 atoms): 6 s on 4 vCPUs (Intel Xeon).", "Our DFT code, r²SCAN+rVV10 single point (9 atoms, 3×3×3 k-mesh, spin-polarised): 18 s on 4 vCPUs (Intel Xeon).", "Our DFT code, r²SCAN+rVV10 relaxation (9 atoms, 3×3×3 k-mesh, 8 steps): 31 s on 4 vCPUs (Intel Xeon).", "Our DFT code, r²SCAN+rVV10 relaxation (9 atoms, 5×5×5 k-mesh, 2 steps): 8 s on 16 vCPUs (Intel Xeon).", "Our DFT code, r²SCAN+rVV10 single point with band energies, 3 runs (9 atoms, 3×3×3 k-mesh): from 15 s (bands at 7 k-points) to 29 s (bands at 34 k-points) on 4 vCPUs (Intel Xeon), summing to 62 s.", "Together these used 9.9 vCPU-minutes."]}}